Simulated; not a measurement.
{"formula": "Sr2Y3Sn4", "space_group": "P2_1/c", "property": "electric field gradients and quadrupole couplings", "method": {"name": "r²SCAN", "program": "dft", "known_error": "In our tests on 74 crystals, none a known magnet or with a U, 83 quadrupole couplings lay typically 10% from the measured ones, but small ones can be far off, and in four salts with nearly degenerate d orbitals Fe's Mössbauer splittings were mostly 1.6 to 3 times too large."}, "notes": ["The gradients are for atoms at rest. Vzz is the tensor's principal value of largest size. A coupling is the size of eQVzz/h, for the isotope's tabulated quadrupole moment Q (Stone, IAEA, INDC(NDS)-0833, 2021). A site's number counts its element's sites in the structure's order.", "Spin–orbit coupling is left out, which can move the gradients at and beside Sn. In our tests it moved some heavy elements' by next to nothing, and Bi's in Bi₂Se₃ by over half.", "The gradients are those of the magnetic state, whose order, uneven filling of the orbitals or slight distortion can give a site a gradient or an asymmetry that the structure's symmetry forbids. Where it makes a site's atoms differ, the largest is given. An NQR line leaves out the hyperfine field of that order, which would split it."], "caution": "Some of these results are doubtful; see the notes after them.", "structure": {"cell": {"a": 8.405, "b": 8.548, "c": 8.118, "beta": 107.39}, "sites": [["Sr", "4e", 0.3087, 0.1781, 0.4334], ["Y", "2a", 0, 0, 0], ["Y", "4e", 0.2527, 0.6689, 0.2468], ["Sn", "4e", -0.0007, 0.1267, 0.6329], ["Sn", "4e", 0.4142, 0.5381, 0.6326]], "relaxed_in": "r²SCAN", "starting_structure": "a guess, made by putting other elements into another crystal's structure, and relaxing or resizing it with learned potentials"}, "values": {"sites": {"Sr": {"Vzz_1e21_V_per_m2": 2.87, "asymmetry": 0.22, "Vzz_axis": "towards a neighbouring Sn", "isotope": "87Sr", "quadrupole_coupling_size_MHz": 21.2, "highest_NQR_line_MHz": 3.52}, "Y1": {"Vzz_1e21_V_per_m2": 4.32, "asymmetry": 0.87}, "Y2": {"Vzz_1e21_V_per_m2": 3.38, "asymmetry": 0.89}, "Sn1": {"Vzz_1e21_V_per_m2": 17.2, "asymmetry": 0.47}, "Sn2": {"Vzz_1e21_V_per_m2": 20.6, "asymmetry": 0.28}}}, "ground_state": {"method": "r²SCAN", "program": "dft", "energy_above_hull_meV_per_atom": 0, "magnetic_order": "ferromagnetic", "kind_of_order_is_decided_in_this_method": false}, "notes_on_the_results": {"notes": ["At Y1, Y2, Sn1 and Sn2, a coarser mesh of k-points may change the gradient by up to a quarter, or by 0.04 × 10²¹ V/m² where it is small.", "Where the asymmetry is near 1, Vzz's sign and axis say little.", "The remaining notes are on the crystal's structure and ground state.", "The magnetic order is undecided, since the lowest states are too close to rank with confidence. DFT often gives a metal weak moments that the real one lacks, so this one's may not be real."]}, "run_times": {"this_property": ["r²SCAN single point with electric field gradients, 2 runs (18 atoms, spin-polarised): 2.1 min (352 k-points) and 2.1 min (150 k-points) on 16 vCPUs."]}}